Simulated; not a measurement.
{"formula": "Sc4Mg3Al", "space_group": "P4/mmm", "property": "magnetic ground state among collinear orders", "method": {"name": "r²SCAN", "program": "dft", "known_error": "On metals with no moment on V to Ni or in an f shell in our tests, it told rightly whether a magnet has a net moment or is an antiferromagnet in 4 of 7, gave moments to 7 of 18 that have no magnetic order, and made weak magnets' moments several times too large. Its competing phases and elements may have used any of our builds. Put on one zero, their energies agreed within 0.13 meV per atom in nine of ten, but about one magnetic run in fifty ended in another state."}, "notes": ["The moments are spins alone, and a site's is that within a sphere whose radius is about 0.4 of its atom's shortest bond.", "A label such as Sc1 counts that element's sites, in the structure's order.", "The polarisation is averaged over about 0.1 eV."], "caution": "Some of these results are doubtful; see the notes after them.", "values": {"magnetic_order": "ferromagnetic", "kind_of_order_is_decided_in_this_method": false, "net_moment_μB_per_formula_unit": 0.8, "magnetisation_T": 0.053, "site_moments_μB": {"Sc1": 0.21}, "spin_polarisation_at_fermi_level_percent": 16, "list_of_orders": [{"order": "spins opposed in none of the Sc1–Sc1 pairs at 3.49 Å, all at 3.83 Å and none at 10.73 Å", "energy_meV_per_magnetic_atom": -0.5}, {"order": "spins opposed in none of the Sc1–Sc1 pairs at 3.49 Å, all at 3.83 Å and all at 10.73 Å", "energy_meV_per_magnetic_atom": -0.4}, {"order": "parallel spins", "energy_meV_per_magnetic_atom": 0}, {"order": "spins opposed in none of the Sc1–Sc1 pairs at 3.49 Å, none at 3.83 Å and all at 10.73 Å", "energy_meV_per_magnetic_atom": 0.7}]}, "structure": {"cell": {"a": 3.491, "c": 14.564}, "sites": [["Sc", "2g", 0, 0, 0.1315], ["Sc", "2g", 0, 0, 0.3872], ["Mg", "1c", 0.5, 0.5, 0], ["Mg", "2h", 0.5, 0.5, 0.2585], ["Al", "1d", 0.5, 0.5, 0.5]], "relaxed_in": "r²SCAN", "starting_structure": "a calculated one from the Alexandria database"}, "ground_state": {"method": "r²SCAN", "program": "dft", "energy_above_hull_meV_per_atom": 15}, "notes_on_the_results": {"notes": ["By their coarse meshes of k-points, the list's energies can be several meV off.", "Another structure of this formula, one built by analogy with a form of Sc₄Cu₃Al, in space group P4/mmm too but with its atoms arranged differently, lies 9 meV per atom below the crystal.", "The magnetic order is undecided, since the lowest states are too close to rank with confidence. One of them has opposed spins and no net moment, and the values are for another. DFT often gives a metal weak moments that the real one lacks, so this one's may not be real.", "This is the lowest state found from 13 collinear starts. The list's distances and energies, per magnetic atom, are from rougher runs with fewer k-points, on the structure relaxed from parallel spins. The differences below zero are too small for those runs to tell, and the lowest had no final run. The list leaves out further states, from +8.4 up. The atoms that count as magnetic here are half of the Sc."]}}